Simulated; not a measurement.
{"formula": "Zn2Ti3O8", "space_group": "P4_332", "property": "phonon spectrum", "method": {"name": "harmonic phonons by finite displacements in r²SCAN", "program": "The DFT code for the forces and phonopy 4.13 for the interpolation, with our own scripts for the force constants and sums", "known_error": "In our tests of r²SCAN on insulators without moments, the highest optical frequency at Γ, without any longitudinal shift, was typically 1.3% from the measured one (91 crystals) and the entropy at 298 K 1.2% (62), with nine in ten within about 6 and 4%, but one soft polar mode was 30% too low."}, "notes": ["The force constants are from frozen waves at 4 distinct wavevectors, on a superlattice that is at least 16 Å across.", "The LO–TO splitting is from Born charges and ε∞ found by perturbation theory with r²SCAN.", "The optical frequencies at Γ are without the shift of the longitudinal modes.", "The sums over the modes are given whether or not the crystal survives to each temperature, and leave out anharmonicity and thermal expansion.", "An instability between the calculated wavevectors could be missed, as could a weak one to a uniform strain.", "The Debye temperature is that of a Debye spectrum with the same mean frequency, and can lie far from the usual one, which rests on the sound waves.", "The dispersion's lines are in the reciprocal axes of the conventional cell, and run from Γ up to the wave that doubles the primitive cell. A point with * is interpolated, which is least sure for the lowest branches, and can make a real mode imaginary. At ζ = 0 the longitudinal modes have their shift for that direction. Only the lowest and the highest modes are listed, and … stands for the rest.", "The remaining notes are on the crystal's structure and ground state.", "In a wide-gap oxide of Ti, V, Nb, Ta, Mo or W, the gap in r²SCAN is typically 0 to 15% below the measured edge of absorption, by our tests."], "caution": "The crystal's structure or ground state is in some doubt; see the notes after the results.", "structure": {"cell": {"a": 8.375}, "sites": [["Zn", "8c", 0.2565, 0.2565, 0.2565], ["Ti", "12d", 0.125, 0.3628, 0.8872], ["O", "8c", 0.3916, 0.3916, 0.3916], ["O", "24e", 0.1071, 0.1397, 0.3911]], "relaxed_in": "r²SCAN", "starting_structure": "a calculated one from the Open Quantum Materials Database"}, "values": {"has_imaginary_modes": false, "highest_frequency_cm-1": 792, "optical_frequencies_at_gamma_cm-1": [107, 114, 114, 116, 116, 116, 116, 116, 116, 132, 132, 132, 133, 133, 138, 151, 151, 152, 152, 152, 163, 163, 163, 168, 168, 168, 177, 177, 177, 180, 180, 180, 184, 202, 202, 202, 206, 206, 206, 223, 223, 223, 223, 223, 228, 246, 246, 246, 258, 258, 263, 263, 263, 278, 293, 293, 293, 306, 306, 306, 306, 306, 307, 307, 307, 316, 316, 332, 332, 332, 364, 364, 365, 365, 365, 368, 368, 368, 376, 384, 384, 384, 398, 398, 398, 402, 402, 407, 408, 408, 408, 424, 424, 424, 436, 436, 436, 438, 438, 438, 460, 461, 461, 461, 461, 461, 461, 464, 474, 474, 525, 525, 525, 533, 533, 533, 540, 554, 554, 554, 557, 569, 569, 581, 581, 581, 627, 627, 627, 633, 633, 633, 641, 641, 645, 645, 645, 698, 698, 704, 718, 718, 718, 722, 722, 722, 736, 736, 736, 737, 737, 737, 738], "highest_longitudinal_frequency_at_gamma_cm-1": 790, "frequencies_at_zone_boundary_cm-1": {"M": [69, 69, 82, 82, 91, 91, 117, 117, 117, 117, 125, 125, 132, 132, 133, 133, 135, 135, 137, 137, 155, 155, 158, 158, 159, 159, 163, 163, 170, 170, 170, 170, 185, 185, 186, 186, 211, 211, 213, 213, 223, 223, 224, 224, 227, 227, 228, 228, 229, 229, 245, 245, 255, 255, 263, 263, 265, 265, 280, 280, 300, 300, 309, 309, 314, 314, 316, 316, 336, 336, 344, 344, 347, 347, 355, 355, 356, 356, 361, 361, 371, 371, 386, 386, 399, 399, 402, 402, 408, 408, 416, 416, 419, 419, 425, 425, 429, 429, 434, 434, 448, 448, 448, 448, 455, 455, 461, 461, 464, 464, 469, 469, 492, 492, 538, 538, 539, 539, 546, 546, 553, 553, 559, 559, 566, 566, 573, 573, 611, 611, 635, 635, 635, 635, 638, 638, 664, 664, 681, 681, 685, 685, 700, 700, 708, 708, 714, 714, 724, 724, 737, 737, 765, 765, 786, 786], "X": [72, 72, 73, 73, 103, 103, 120, 120, 121, 121, 126, 126, 129, 129, 134, 134, 134, 134, 138, 138, 146, 146, 152, 152, 163, 163, 164, 164, 169, 169, 172, 172, 178, 178, 185, 185, 204, 204, 215, 215, 218, 218, 223, 223, 228, 228, 230, 230, 242, 242, 247, 247, 252, 252, 270, 270, 280, 280, 281, 281, 306, 306, 309, 309, 315, 315, 318, 318, 326, 326, 329, 329, 352, 352, 357, 357, 367, 367, 369, 369, 375, 375, 391, 391, 395, 395, 402, 402, 404, 404, 413, 413, 415, 415, 418, 418, 431, 431, 436, 436, 443, 443, 444, 444, 453, 453, 465, 465, 468, 468, 472, 472, 484, 484, 538, 538, 543, 543, 546, 546, 546, 546, 563, 563, 574, 574, 576, 576, 611, 611, 635, 635, 637, 637, 643, 643, 655, 655, 662, 662, 690, 690, 709, 709, 710, 710, 726, 726, 726, 726, 740, 740, 750, 750, 774, 774], "R": [86, 86, 86, 86, 94, 94, 94, 94, 118, 118, 118, 118, 119, 119, 119, 119, 135, 135, 135, 135, 154, 154, 154, 154, 159, 159, 159, 159, 179, 179, 179, 179, 190, 190, 190, 190, 219, 219, 219, 219, 221, 221, 221, 221, 230, 230, 230, 230, 239, 239, 239, 239, 250, 250, 250, 250, 284, 284, 284, 284, 305, 305, 305, 305, 309, 309, 309, 309, 321, 321, 321, 321, 362, 362, 362, 362, 363, 363, 363, 363, 364, 364, 364, 364, 403, 403, 403, 403, 414, 414, 414, 414, 420, 420, 420, 420, 435, 435, 435, 435, 454, 454, 454, 454, 458, 458, 458, 458, 466, 466, 466, 466, 516, 516, 516, 516, 540, 540, 540, 540, 558, 558, 558, 558, 560, 560, 560, 560, 630, 630, 630, 630, 636, 636, 636, 636, 666, 666, 666, 666, 702, 702, 702, 702, 705, 705, 705, 705, 722, 722, 722, 722, 787, 787, 787, 787]}, "dispersion_cm-1": {"(ζ, 0, 0)": {"ζ = 0": [0, 0, 0, 107, 114, 114, 116, 116, 116, 116, 116, 118, 132, 132, 132, 133, 133, 138, 151, 151, 152, 152, 154, 163, 163, 163, 168, 168, 168, "…", 736, 736, 736, 736, 737, 737, 738, 790], "ζ = 1/4*": [38, 40, 62, 98, 101, 109, 110, 115, 119, 119, 122, 124, 130, 131, 134, "…", 739, 746, 746, 755, 786], "ζ = 1/2": [72, 72, 73, 73, 103, 103, 120, 120, 121, 121, 126, 126, 129, 129, 134, 134, 134, 134, 138, 138, 146, 146, 152, 152, 163, 163, 164, 164, 169, 169, 172, 172, "…", 726, 726, 726, 726, 740, 740, 750, 750, 774, 774]}, "(ζ, ζ, 0)": {"ζ = 0": [0, 0, 0, 107, 114, 114, 116, 116, 116, 116, 116, 118, 132, 132, 132, 133, 133, 138, 151, 151, 152, 152, 154, 163, 163, 163, 168, 168, 168, "…", 736, 736, 736, 736, 737, 737, 738, 790], "ζ = 1/4*": [41, 53, 86, 94, 95, 105, 108, 117, 118, 120, 123, 124, 129, 131, 132, "…", 737, 753, 755, 766, 789], "ζ = 1/2": [69, 69, 82, 82, 91, 91, 117, 117, 117, 117, 125, 125, 132, 132, 133, 133, 135, 135, 137, 137, 155, 155, 158, 158, 159, 159, 163, 163, 170, 170, "…", 714, 714, 724, 724, 737, 737, 765, 765, 786, 786]}, "(ζ, ζ, ζ)": {"ζ = 0": [0, 0, 0, 107, 114, 114, 116, 116, 116, 116, 116, 118, 132, 132, 132, 133, 133, 138, 151, 151, 152, 152, 154, 163, 163, 163, 168, 168, 168, "…", 736, 736, 736, 736, 737, 737, 738, 790], "ζ = 1/4*": [54, 56, 87, 93, 99, 102, 105, 115, 117, 121, 122, 122, 126, 130, 133, "…", 733, 763, 765, 772, 792], "ζ = 1/2": [86, 86, 86, 86, 94, 94, 94, 94, 118, 118, 118, 118, 119, 119, 119, 119, 135, 135, 135, 135, 154, 154, 154, 154, 159, 159, 159, 159, 179, 179, 179, 179, 190, 190, 190, 190, 219, 219, 219, 219, 221, 221, 221, 221, 230, 230, 230, 230, 239, 239, 239, 239, 250, 250, 250, 250, 284, 284, 284, 284, "…", 666, 666, 666, 666, 702, 702, 702, 702, 705, 705, 705, 705, 722, 722, 722, 722, 787, 787, 787, 787]}}, "density_of_states": {"bin_width_cm-1": 40, "percent_of_modes": [0, 1, 5, 10, 7, 9, 5, 6, 5, 7, 9, 8, 1, 5, 4, 4, 3, 5, 4, 2]}, "mean_frequency_cm-1": 379, "mean_frequency_by_element_cm-1": {"Zn": 186, "Ti": 306, "O": 455}, "debye_temperature_of_the_mean_frequency_K": 727, "widest_gap_cm-1": 29, "branch_groups": [{"branches": 128, "range_cm-1": [0, 582], "kinetic_energy_percent": {"O": 56, "Ti": 26, "Zn": 19}}, {"branches": 28, "range_cm-1": [611, 792], "kinetic_energy_percent": {"O": 88, "Ti": 12}}], "zero_point_energy_meV_per_atom": 70.5, "vibrational_free_energy_meV_per_atom": {"50 K": 70, "100 K": 69, "200 K": 62, "298 K": 47, "600 K": -33, "1000 K": -195}, "vibrational_entropy_J_per_K_mol_atoms": {"50 K": 0.8, "100 K": 3.8, "200 K": 11.0, "298 K": 17.6, "600 K": 32.4, "1000 K": 44.5}, "isochoric_heat_capacity_J_per_K_mol_atoms": {"50 K": 2.2, "100 K": 6.9, "200 K": 14.4, "298 K": 18.6, "600 K": 23.0, "1000 K": 24.2}, "isochoric_specific_heat_at_298_K_J_per_g_K": 0.6, "mean_on_site_force_constant_N_per_m": {"Zn": 169, "Ti": 352, "O": 225}, "rms_displacement_along_one_axis_at_298_K_Å": {"Zn": 0.077, "Ti": 0.073, "O": 0.078}, "rms_displacement_along_one_axis_at_0_K_Å": {"Zn": 0.041, "Ti": 0.041, "O": 0.054}}, "ground_state": {"method": "r²SCAN", "program": "dft", "energy_above_hull_meV_per_atom": 0, "magnetic_order": "none"}, "notes_on_the_results": {"notes": ["The zone's boundary is listed only where a wave doubles the cell. The softest mode there has 40% of its kinetic energy on Ti, 32% on Zn and 28% on O.", "The remaining notes are on the crystal's structure and ground state.", "Learned potentials relaxed some other structures of this formula and put them higher, and DFT didn't calculate them, so one may still be lower."]}, "run_times": {"this_property": ["r²SCAN single point (52 atoms, 32 k-points): 43 s on 4 vCPUs (AMD EPYC).", "r²SCAN single point, 61 runs: from 31 s (52 atoms, 32 k-points) to 1.9 min (104 atoms, 16 k-points) on 16 vCPUs (AMD EPYC), summing to 60 min.", "r²SCAN DFPT permittivity and Born charges with their ground state (52 atoms, 3×3×3 k-mesh, further k-points of its own for the field's response): 40 s on 16 vCPUs (AMD EPYC).", "phonopy, phonon spectrum and thermal properties from given force constants (52 atoms): 7 s on 4 vCPUs (AMD EPYC).", "phonopy, phonon density of states from given force constants (52 atoms): 3 s on 4 vCPUs (AMD EPYC).", "phonopy, phonon dispersion from given force constants (52 atoms): 3 s on 4 vCPUs (AMD EPYC).", "Together these used 16 vCPU-hours."]}}